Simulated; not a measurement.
{"formula": "CaBeF4", "space_group": "I4_1/amd", "property": "refractive index and optical absorption", "method": {"name": "r²SCAN by independent particles, moved to HSE06's gap, without excitons, local fields, phonons or spin–orbit coupling", "program": "dft", "known_error": "In our tests on 54 crystals with direct gaps over 1.2 eV, it missed the refractive index measured below the gap by 3% on average, while Abbe numbers were about a quarter too high, and absorption near the edge was often only half the measured."}, "notes": ["The onsets rest on HSE06's gap, which is too narrow in such halides, and leave out excitons, which lower a real edge and so take back part of that error. In our tests on five, that gap lay from 1.5 eV under the measured edge of absorption to 0.3 above it.", "The remaining notes are on the crystal's structure and ground state.", "The gap of a halide in r²SCAN is typically 25 to 35% too narrow, by our tests."], "structure": {"origin_choice": 2, "cell": {"a": 6.908, "c": 6.028}, "sites": [["Ca", "4a", 0, 0.75, 0.125], ["Be", "4b", 0, 0.25, 0.375], ["F", "16h", 0, 0.0739, 0.2143]], "relaxed_in": "r²SCAN", "starting_structure": "a calculated one from the Open Quantum Materials Database"}, "values": {"refractive_index_at_long_wavelengths": 1.4, "electronic_permittivity": 1.97, "refractive_index_at_589_nm": 1.41, "refractive_index_at_589_nm_by_polarisation": {"across c": 1.4, "along c": 1.42}, "birefringence_at_long_wavelengths": 0.015, "birefringence_at_589_nm": 0.015, "abbe_number": 120, "onset_of_direct_absorption_at_1_per_μm_eV": 10.65, "onset_above_band_gap_eV": 0.29, "onset_of_direct_absorption_at_10_per_μm_eV": 11.17, "direct_absorption_at_589_nm_per_μm": 0, "efficiency_of_an_ideal_solar_cell_0.5_μm_thick_by_direct_absorption_percent": 0.0}, "measured": ["Measured: refractive index 1.393 (at 589 nm, greatest principal value).", "Measured: refractive index 1.388 (at 589 nm, least principal value)."], "ground_state": {"method": "r²SCAN", "program": "dft", "energy_above_hull_meV_per_atom": 0, "magnetic_order": "none"}, "notes_on_the_results": {"notes": ["Every transition is moved up by 1.42 eV, which makes the least direct gap 10.37 eV, as in HSE06. That is also its band gap.", "The transition across r²SCAN's least direct gap, at Γ, is forbidden or nearly so: its Kane energy 2|p|²/m is under 0.01 eV. The first transition at that point whose mean Kane energy is 1 eV or more lies 0.29 eV higher.", "The polarisations' onsets lie close together: their spread, from where one reaches 1 per μm to where all do, is 0.06 eV.", "Up to 17 eV, the mean ε₂, smoothed by 0.1 eV, has peaks of 3.1 at 12.8 eV, 2.0 at 14.1 eV and 1.2 at 16.2 eV."]}, "run_times": {"this_property": ["HSE06 single point with band energies (12 atoms, 32 k-points, bands at 1 k-point): 7 s on 16 vCPUs (AMD EPYC).", "r²SCAN single point with independent-particle optics (12 atoms, 5×5×5 k-mesh, 92 bands, k·p interpolation between the k-points): 33 s on 4 vCPUs (AMD EPYC).", "r²SCAN single point with independent-particle optics (12 atoms, 5×5×5 k-mesh, 1 k-point for the optics, 40 empty bands): 7 s on 4 vCPUs (AMD EPYC).", "Together these used 4.5 vCPU-minutes."]}}